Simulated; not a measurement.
{"formula": "SrMg2Cu2", "space_group": "I4/mmm", "property": "orbital make-up of the electronic states", "method": {"name": "r²SCAN, with Löwdin's projections of the states", "program": "our DFT code", "known_error": "In our tests on 61 crystals, our DFT code and VASP agreed within 0.05 eV on a centre and 1 point on a share nine times in ten, but another choice of orbitals often changes a share by 10 to 60% of itself, and typically moves a centre by 0.1 eV, or by 0.3 for an early metal's d and 0.7 for a metal's p."}, "notes": ["Our DFT code projects the states on free atoms' orbitals, made orthogonal by Löwdin's method, and our own script averages over energy, so counts and shares are approximate.", "A shell's centre is the mean energy of the middle 80% of its filled states, over all its element's atoms, and its marks are the means around their 10% and 90% points. Its count includes its share of the bonds, so a formally empty shell has one too.", "Energies are from the Fermi level, and states are counted down to −12 eV. A shell may have gaps between its marks, so its centre is a mean and needn't be a level. Weight in a distant band can pull a mark far out, and the centre too.", "Densities of states are of both spins, and are converged to about 5%, except beside narrow peaks and in dips. Those at the Fermi level are averaged over about 0.1 eV, so beside a steep edge they take in its tail.", "The empty d shell of Sr is projected on for the shares, and not for the counts.", "The d shell of Sr is wide enough to take in part of the neighbours' states, so its weight at the Fermi level can be too high."], "caution": "Some of these results are doubtful; see the notes after them.", "structure": {"cell": {"a": 4.359, "c": 11.608}, "sites": [["Sr", "2a", 0, 0, 0], ["Mg", "4d", 0, 0.5, 0.25], ["Cu", "4e", 0, 0, 0.395]], "relaxed_in": "r²SCAN", "starting_structure": "a calculated one from the Alexandria database"}, "values": {"filled_shells": {"Cu 3d": {"electrons_per_atom": 9.9, "centre_eV": -3.0, "lower_mark_eV": -3.4, "upper_mark_eV": -2.6}}, "states_at_the_fermi_level_per_eV_per_atom": 0.52, "mean_states_per_eV_per_atom_in_ranges_from_the_fermi_level": {"−1.5 to 0 eV": 0.38, "−0.3 to 0 eV": 0.41, "0 to 0.3 eV": 0.59, "0 to 1.5 eV": 0.55}, "shares_at_the_fermi_level_percent": {"Sr 4d": 30, "Cu 3d": 5, "the rest": 65}, "states_at_the_fermi_level_per_eV_per_atom_of_its_element": {"Sr 4d": 0.78, "Cu 3d": 0.066}}, "ground_state": {"method": "r²SCAN", "program": "our DFT code", "energy_above_hull_meV_per_atom": 66, "magnetic_order": "none"}, "notes_on_the_results": {"notes": ["Within 1.5 eV of the Fermi level the density of states, per eV and atom and averaged over about 0.1 eV, is highest (0.61) at +0.25 eV. Within 1.5 eV of the Fermi level it is lowest (0.33) at −1.25 eV.", "The rest of the states lies in shells that aren't named, such as most elements' outer s, or in no orbital, as between the atoms. At the Fermi level it is so large that the named shells are a poor description. Most metals' empty p shells aren't projected on, so their neighbours' counts and shares take in part of that weight.", "The remaining notes are on the crystal's structure and ground state.", "Another structure of this formula, one from Alexandria in space group C2/m, lies 18 meV per atom below the crystal."]}, "run_times": {"this_property": ["Our DFT code, r²SCAN single point with density of states, 2 runs (5 atoms, 9×9×9 k-mesh, 16×16×16 k-mesh for the density of states): 69 to 73 s each on 4 vCPUs (Intel Xeon).", "Of these, the runs added for the analysis of the shells (methods run: r²SCAN) used 4.9 vCPU-minutes.", "Of these, the runs added for the analysis of the Fermi level (methods run: r²SCAN) used 4.6 vCPU-minutes.", "A calculation may also rest on runs that weren't added for it."]}}